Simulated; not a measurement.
{"formula": "Li2W(PO4)2", "space_group": "P2_1/c", "property": "band gap", "method": {"name": "HSE06, without phonons or spin–orbit coupling", "program": "dft", "known_error": "In our one test on a magnet of a 4d or 5d metal HSE06's gap was about 2 eV wider than the measured one, and in 44 magnetic insulators of 3d metals it missed by 0.7 eV on average."}, "notes": ["The least direct gap is taken within one spin.", "Spin–orbit coupling, which is left out, may change this gap.", "An atomic sphere holds only a third to three quarters of a 4d or 5d ion's spin.", "Coordinates of k are in the reciprocal axes of the conventional cell.", "The remaining notes are on the crystal's structure and ground state.", "The gap in r²SCAN+U may be too narrow, but a U on Mo or W can also open a gap in a crystal that is really a metal.", "The magnetic orders were compared without spin–orbit coupling, which is strong on W, and can change which is lowest.", "r²SCAN+U can choose the wrong magnetic order, or give one to a crystal that really has none."], "caution": "Some of these results are doubtful; see the notes after them.", "values": {"band_gap_eV": 1.97, "gap_type": "indirect, but nearly direct", "valence_top_at": "zone-boundary point k = (0.5, 0, 0)", "conduction_bottom_at": "Γ", "least_direct_gap_eV": 2.0, "least_direct_gap_at": "zone-boundary point k = (0.5, 0, 0)", "band_gap_with_spin_orbit_eV": null, "sizes_of_the_largest_moments_within_atomic_spheres_μB": {"W": 0.98}}, "structure": {"cell": {"a": 5.07, "b": 7.934, "c": 8.959, "beta": 122.21}, "sites": [["Li", "4e", 0.0157, 0.1277, 0.4121], ["W", "2a", 0, 0, 0], ["P", "4e", 0.3363, 0.195, 0.801], ["O", "4e", 0.1926, 0.0721, 0.6529], ["O", "4e", 0.2036, 0.123, 0.2368], ["O", "4e", 0.2714, 0.157, 0.9474], ["O", "4e", 0.3016, 0.6957, 0.6108]], "relaxed_in": "r²SCAN+U (U = 3 eV on W)", "starting_structure": "a calculated one from the Alexandria database"}, "ground_state": {"method": "r²SCAN+U", "program": "dft", "energy_above_hull_meV_per_atom": 5, "band_gap_eV": 2.12, "band_gap_with_spin_orbit_eV": 2.11, "magnetic_order": "ferromagnetic"}, "notes_on_the_results": {"notes": ["Both edges belong to the majority spin.", "HSE06 can hold up moments and open a false gap in a compound of a 4d or 5d metal that is really a metal, as many ruthenates and molybdates are.", "HSE06 with spin–orbit coupling isn't set up here for magnets. The change that the coupling makes in r²SCAN+U would leave a gap of 1.95 eV, but what it does to this partly filled shell there needn't hold in HSE06.", "The remaining notes are on the crystal's structure and ground state.", "Learned potentials relaxed some other structures of this formula and put them higher, and DFT didn't calculate them, so one may still be lower."]}, "run_times": {"this_property": ["HSE06 single point with band energies, 2 runs (26 atoms, 24 k-points, bands at 4 k-points, spin-polarised): 58 s to 2.2 min each on 16 vCPUs (Intel Xeon).", "PBEsol+U single point, 2 runs (26 atoms, 12 k-points, spin-polarised): 14 to 16 s each on 4 vCPUs (Intel Xeon).", "PBEsol+U search for the lowest filling of the orbitals (26 atoms, 12 k-points, spin-polarised, light settings): 77 s on 4 vCPUs (Intel Xeon).", "Together these used 58 vCPU-minutes."]}}